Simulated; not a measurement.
{"property": "energy of a planar fault", "host": "InAs", "host_structure": "zinc-blende", "fault": "inclusion of four hexagonally stacked layers on (1 1 1)", "series": ["The inclusion of four hexagonally stacked layers on (1 1 1) in zinc-blende crystals", "Planar faults in zinc-blende InAs"], "definition": "The energy is the excess over the perfect crystal, for each unit of the fault's area. The energy is the whole inclusion's, with both its faces.", "method": "r²SCAN, with plane waves and PAW, in a periodic cell of 32 atoms with no vacuum, and one fault in its 56 Å. The stacking defines the structure, so none was searched for. The atoms and the cell relaxed along the normal, keeping the threefold symmetry. The plane waves faded out smoothly about a cutoff of 390 eV, with Gaussian smearing of 0.01 eV, and energies are taken to zero width. It was relaxed on 6×6×1 k-points, and its energy is on 11×11×1. The DFT code's search for lower electronic states ran on each final structure, and included magnetic ones. HSE06, PBEsol and LDA repeated it as single points on r²SCAN's structures, at 300, 300 and 300 eV. The structures were scaled by 0.996 for PBEsol and 0.986 for LDA, which brings the pure host to that functional's own volume. HSE06 took the coarser mesh, and its energies add r²SCAN's change from that to the finer one. TASK gave band edges alone. There is no spin–orbit coupling, and no vibration or temperature. Neighbours are listed out to 3.23 Å, or to 1.22 times the nearest one's distance if that is more.", "known_errors": "Against measured intrinsic, I2 and single Shockley faults in 20 semiconductors, the median error was 10% (6 mJ/m²) in r²SCAN, 11% in HSE06, 18% in PBEsol and 29% in LDA. r²SCAN missed by a factor of 1.7 to 4.6 in ZnO, where it was low, and in GaN, InN, BeO, ZnS and ZnSe, where it was high. Other stackings' energies weren't checked. Cells half as long again moved 14 faults' energies by 1.2 mJ/m² (0.5%) on average, and at most by 9 (2.5%).", "doubts": ["Some of these results are doubtful; see the notes after them."], "fault_energy_mJ_per_m2": {"r2SCAN": 59.7, "HSE06": 53.8, "PBEsol": 63.9, "LDA": 70.9}, "agreement": "The methods agree on the sign. They span 17.1, or 28% of their mean size.", "band_edges": {"about": "These are one-electron levels of the repeated cell, with no exciton. Each shift is from the perfect crystal's edge, aligned by the atoms' potentials midway between faults, and a narrowing over the gap means that the bands overlap. r²SCAN looked for the edges at the crystal's valleys and along lines of the plane's zone, and the other functionals took its best k-points, which are in the cell's first two reciprocal vectors. A share is a level's within 8 Å of a fault's middle, where 31% of the atoms lie. A level that the fault binds weakly or repels depends on the faults' spacing, and on the field that their steps of potential leave between them. A shift away from the gap comes from the repetition, and a lone fault has none. Against 12 measured falls of an exciton's energy at stacking faults, HSE06's narrowing had a median error of 23% (0.03 eV). It was within 15% for six of seven faults in 4H-SiC and 78% too large for the (4,1) fault, and 31 to 52% too small in GaN, ZnO and GaAs. Other boundaries' levels weren't checked. Cells half as long again moved five narrowings by 0.02 eV (14%) on average, and more than doubled 3C-SiC's, which is polar.", "HSE06": {"perfect_gap_eV": 0.345, "narrowing_eV": -0.006, "last_filled_level": {"shift_eV": 0.012, "share_near_a_fault": 0.61, "k_in_the_plane": [0.0, 0.0]}, "first_empty_level": {"shift_eV": 0.018, "share_near_a_fault": 0.28, "k_in_the_plane": [0.0, 0.0]}}, "r2SCAN": {"perfect_gap_eV": 0.087, "narrowing_eV": -0.001, "last_filled_level": {"shift_eV": 0.019, "share_near_a_fault": 0.61, "k_in_the_plane": [0.0, 0.0]}, "first_empty_level": {"shift_eV": 0.02, "share_near_a_fault": 0.29, "k_in_the_plane": [0.0, 0.0]}}, "TASK": {"perfect_gap_eV": 0.678, "narrowing_eV": -0.003, "last_filled_level": {"shift_eV": 0.017, "share_near_a_fault": 0.55, "k_in_the_plane": [0.0, 0.0]}, "first_empty_level": {"shift_eV": 0.02, "share_near_a_fault": 0.27, "k_in_the_plane": [0.0, 0.0]}}, "agreement_on_the_narrowing": "Every method is within 0.01 of zero."}, "rise_in_an_electron's_potential_energy_across_the_fault_towards_the_cation_face_eV": {"r2SCAN": 0.047, "HSE06": 0.053, "PBEsol": 0.034, "LDA": 0.026}, "at_the_fault_r2SCAN": {"energy_for_each_cell_of_the_plane_meV": 60.2, "area_of_that_cell_ang2": 16.16, "on_the_coarser_mesh_mJ_per_m2": 57.8, "expansion_along_the_normal_ang": 0.036, "before_relaxing_mJ_per_m2": 60.6, "layers_by_cubic_or_hexagonal_stacking": "cccccchhhhcccccc", "nearest_inequivalent_atoms": [{"element": "As", "height_ang": -3.98, "stacking": "hexagonal", "neighbours_ang": "3 In at 2.647, 1 In at 2.653", "bader_charge_e": -0.86}, {"element": "In", "height_ang": -3.1, "stacking": "hexagonal", "neighbours_ang": "3 As at 2.647, 1 As at 2.652", "bader_charge_e": 0.86}, {"element": "As", "height_ang": -0.44, "stacking": "hexagonal", "neighbours_ang": "3 In at 2.647, 1 In at 2.652", "bader_charge_e": -0.85}, {"element": "In", "height_ang": 0.44, "stacking": "hexagonal", "neighbours_ang": "3 As at 2.647, 1 As at 2.652", "bader_charge_e": 0.86}, {"element": "As", "height_ang": 3.09, "stacking": "hexagonal", "neighbours_ang": "3 In at 2.647, 1 In at 2.652", "bader_charge_e": -0.86}, {"element": "In", "height_ang": 3.98, "stacking": "hexagonal", "neighbours_ang": "3 As at 2.647, 1 As at 2.653", "bader_charge_e": 0.85}]}, "perfect_crystal_r2SCAN": {"space_group": "F-43m (216)", "unstrained_cell_to_which_the_indices_refer": {"a_ang": 6.109, "b_ang": 6.109, "c_ang": 6.109, "alpha": 90.0, "beta": 90.0, "gamma": 90.0}, "bulk_modulus_at_fixed_shape_and_sites_GPa": 57, "unstrained_gap_eV": 0.09, "atoms": [{"element": "As", "neighbours_ang": "4 In at 2.645", "bader_charge_e": -0.84}, {"element": "In", "neighbours_ang": "4 As at 2.645", "bader_charge_e": 0.84}]}, "structure_r2SCAN": {"space_group": "P3m1 (156)", "cell_ang": [[4.32, 0.0, 0.0], [2.16, 3.741, 0.0], [0.0, 0.0, 56.47]], "atoms_ang": ["In 0.000 0.000 -0.020", "As 0.000 0.000 2.627", "In 4.320 2.494 3.507", "As 4.320 2.494 6.153", "In 2.160 1.247 7.033", "As 2.160 1.247 9.680", "In 0.000 0.000 10.560", "As 0.000 0.000 13.206", "In 4.320 2.494 14.087", "As 4.320 2.494 16.733", "In 2.160 1.247 17.613", "As 2.160 1.247 20.258", "In 0.000 0.000 21.144", "As 0.000 0.000 23.797", "In 2.160 1.247 24.683", "As 2.160 1.247 27.335", "In 0.000 0.000 28.221", "As 0.000 0.000 30.873", "In 2.160 1.247 31.759", "As 2.160 1.247 34.412", "In 0.000 0.000 35.292", "As 0.000 0.000 37.938", "In 4.320 2.494 38.818", "As 4.320 2.494 41.464", "In 2.160 1.247 42.345", "As 2.160 1.247 44.991", "In 0.000 0.000 45.871", "As 0.000 0.000 48.517", "In 4.320 2.494 49.397", "As 4.320 2.494 52.044", "In 2.160 1.247 52.924", "As 2.160 1.247 55.570"]}, "notes_on_the_results": {"doubts": ["In HSE06 the DFT code warned of gap_may_close. That is a numerical caution on a cell with little or no gap, and not a finding."]}, "run_times": ["r²SCAN relaxation of the perfect crystal, in the DFT code (2 atoms): 10 s on 8 vCPUs (AMD EPYC).", "r²SCAN relaxation of a fault, with single points of it and of the perfect crystal, in the DFT code (32 atoms): 1,149 s on 16 vCPUs (Intel Xeon).", "HSE06 single points on r²SCAN's structures, in the DFT code (32 atoms): 578 s on 16 vCPUs (AMD EPYC).", "PBEsol search for the perfect crystal's volume, in the DFT code (2 atoms): 4 s on 8 vCPUs (AMD EPYC).", "PBEsol single points on r²SCAN's structures, in the DFT code (32 atoms): 186 s on 16 vCPUs (Intel Xeon).", "LDA search for the perfect crystal's volume, in the DFT code (2 atoms): 4 s on 8 vCPUs (AMD EPYC).", "LDA single points on r²SCAN's structures, in the DFT code (32 atoms): 212 s on 16 vCPUs (Intel Xeon 6975P-C).", "TASK single points on r²SCAN's structures, in the DFT code (32 atoms): 841 s on 16 vCPUs (AMD EPYC 9755)."]}